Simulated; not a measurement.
{"formula": "Mn3SnCl8", "space_group": "R-3m", "property": "orbital make-up of the electronic states", "method": {"name": "r²SCAN+U+rVV10 (U = 1.7 eV on Mn), with Löwdin's projections of the states", "program": "our DFT code", "known_error": "In our tests on eleven compounds of Cr to Ni, VASP's U, which acts on other orbitals than our DFT code's, gave the d states 1 to 9 points more of the valence edge, in one made the lowest empty state another band's, and moved the d states' centre up by up to 0.4 eV and the anion's p down by up to 0.6 in the five where those were compared, while another choice of orbitals often changes a share by 10 to 60% of itself."}, "notes": ["Our DFT code projects the states on free atoms' orbitals, made orthogonal by Löwdin's method, and our own script averages over energy, so counts and shares are approximate.", "A shell's centre is the mean energy of the middle 80% of its filled states, over all its element's atoms, and its marks are the means around their 10% and 90% points. Its count includes its share of the bonds, so a formally empty shell has one too.", "Energies are from the valence-band top, and states are counted down to −12 eV, or −17 for Sn 5s, Sn 5p and Cl 3p. A shell may have gaps between its marks, so its centre is a mean and needn't be a level. Weight in a distant band can pull a mark far out, and the centre too.", "The U lowers the filled states of the shell that it acts on and raises the empty ones, so these figures depend on its size.", "The shares of the highest filled and the lowest empty state are means over any states that are degenerate with them. Those within 0.3 eV can differ, since a flatter band nearby can outweigh that state.", "The rest of the states lies in shells that aren't named, such as most elements' outer s, or in no orbital, as between the atoms. Most metals' empty p shells aren't projected on, so their neighbours' counts and shares take in part of that weight.", "These states are calculated without spin–orbit coupling, which would split Sn 5p.", "The remaining notes are on the crystal's structure and ground state.", "In our tests on five chlorides and bromides, the gap in r²SCAN with a U was up to 1.5 eV too narrow.", "r²SCAN+U+rVV10 can choose the wrong magnetic order, or give one to a crystal that really has none."], "caution": "The crystal's structure or ground state is in some doubt; see the notes after the results.", "values": {"filled_shells": {"Mn 3d": {"electrons_per_atom": 5.2, "centre_eV": -3.66, "lower_mark_eV": -5.0, "upper_mark_eV": -1.6}, "Sn 5s": {"electrons_per_atom": 2.0, "centre_eV": -4.57, "lower_mark_eV": -8.0, "upper_mark_eV": -0.1}, "Sn 5p": {"electrons_per_atom": 1.4, "centre_eV": null, "lower_mark_eV": null, "upper_mark_eV": -2.8}, "Cl 3p": {"electrons_per_atom": 5.6, "centre_eV": -3.26, "lower_mark_eV": -4.9, "upper_mark_eV": -1.5}}, "shares_within_0.3_eV_of_the_valence_band_top_percent": {"Cl 3p": 62, "Sn 5s": 34, "Mn 3d": 2, "the rest": 2}, "shares_within_0.3_eV_of_the_conduction_band_bottom_percent": {"Mn 3d": 76, "Sn 5p": 10, "Cl 3p": 3, "the rest": 11}, "shares_of_the_highest_filled_state_percent": {"Cl 3p": 64, "Sn 5s": 34, "Mn 3d": 1, "the rest": 1}, "shares_of_the_lowest_empty_state_percent": {"Mn 3d": 88, "Cl 3p": 1, "the rest": 11}}, "structure": {"cell": {"a": 7.689, "c": 17.307}, "sites": [["Mn", "9d", 0.5, 0, 0.5], ["Sn", "3b", 0, 0, 0.5], ["Cl", "6c", 0, 0, 0.2467], ["Cl", "18h", 0.1521, 0.8479, 0.0856]], "relaxed_in": "r²SCAN+U+rVV10 (U = 1.7 eV on Mn)", "starting_structure": "a calculated one from the Alexandria database"}, "ground_state": {"method": "r²SCAN+U+rVV10", "program": "our DFT code", "energy_above_hull_meV_per_atom": 47, "magnetic_order": "antiferromagnetic", "kind_of_order_is_decided_in_this_method": false}, "notes_on_the_results": {"notes": ["Part of Sn 5p lies far down, among the s bands, which pull its lower mark down to −15.5 eV, and can pull its centre too, which comes out at −5.90 eV, so neither is given as a value.", "The remaining notes are on the crystal's structure and ground state.", "The crystal's relaxation began in space group C2/m with 12 atoms in the primitive cell, and ended within 0.03 Å of the higher symmetry of space group R-3m.", "The magnetic order is undecided, since the lowest states are too close to rank with confidence.", "The gap depends on the order: in r²SCAN+U+rVV10 and on the same k-points, another state, with a net moment of 15.0 μB per formula unit, has a gap that is 0.10 eV narrower."]}, "run_times": {"this_property": ["Our DFT code, r²SCAN+U+rVV10 single point with density of states (24 atoms, 4×4×4 k-mesh, 9×9×9 k-mesh for the density of states, spin-polarised): 4.7 min on 16 vCPUs (Intel Xeon)."]}}